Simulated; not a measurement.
{"formula": "K2TiS3", "space_group": "C2/c", "property": "spin–orbit splittings at the band edges", "method": {"name": "r²SCAN with spin–orbit coupling", "program": "dft", "known_error": "In our tests on 11 semiconductors with no atom heavier than tellurium, r²SCAN's split-off energies were typically 5% under the measured ones (in Carrier and Wei, arXiv:cond-mat/0403409), while its gaps are usually too narrow, and its spin splittings have had only one test against measurement (Sakano et al., arXiv:1205.3005)."}, "notes": ["The bands, and so the gap, were made self-consistent with spin–orbit coupling, with no atom moved.", "The crystal has an inversion, which with time reversal keeps every level twofold, so no band's spins are split.", "Coordinates of k are in the reciprocal axes of the conventional cell.", "The remaining notes are on the crystal's structure and ground state.", "The gap in r²SCAN+rVV10 is typically 20 to 30% too narrow, by our tests."], "structure": {"cell": {"a": 11.555, "b": 8.312, "c": 6.493, "beta": 93.18}, "sites": [["K", "8f", 0.1576, 0.1659, 0.2234], ["Ti", "4e", 0, 0.5849, 0.25], ["S", "4e", 0, 0.8505, 0.25], ["S", "8f", 0.1398, 0.4862, 0.4999]], "relaxed_in": "r²SCAN+rVV10", "starting_structure": "a calculated one from the Materials Project"}, "values": {"r²SCAN_gap_without_the_coupling_eV": 1.44, "r²SCAN_gap_with_the_coupling_eV": 1.44, "valence_top_at": "zone-boundary point k = (1, 0, 0)", "conduction_bottom_at": "zone-boundary point k = (1, 0, 0)", "valence_spin_splitting_meV": 0, "valence_spin_splitting_coefficient_α_eV_Å": 0, "conduction_spin_splitting_meV": 0, "conduction_spin_splitting_coefficient_α_eV_Å": 0}, "ground_state": {"method": "r²SCAN+rVV10", "program": "dft", "energy_above_hull_meV_per_atom": 0, "magnetic_order": "none"}, "notes_on_the_results": {"notes": ["Without the coupling, neither edge is a threefold level that lies clear of the other bands, so no split-off energy is given."]}, "run_times": {"this_property": ["r²SCAN single point, 2 runs (12 atoms): 10 s (30 k-points) and 11 s (144 k-points) on 4 vCPUs (AMD EPYC).", "r²SCAN single point with band energies (12 atoms, 30 k-points, bands at 75 k-points): 8 s on 16 vCPUs (AMD EPYC).", "r²SCAN single point with band energies (12 atoms, 30 k-points, bands at 5 k-points): 9 s on 4 vCPUs (AMD EPYC).", "r²SCAN+SOC single point with band energies (12 atoms, 30 k-points, with a search for the band edges over many further k-points): 12 s on 16 vCPUs (AMD EPYC).", "Together these used 7.3 vCPU-minutes."]}}